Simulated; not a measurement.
{"formula": "Ba3V2O7", "space_group": "I4/mmm", "property": "vacancy", "of": {"defect": "V vacancy", "charge": 0}, "method": {"name": "r²SCAN+U (U = 1 eV on V) supercell, relaxed in a fixed cell", "program": "dft", "known_error": ""}, "notes": ["Only the neutral defect was calculated, though in a crystal with a gap a charged one may cost less.", "The remaining notes are on the crystal's structure and ground state.", "r²SCAN+U can choose the wrong magnetic order, or give one to a crystal that really has none.", "A U can give moments to a compound with one d electron that really has none, as it does the metal SrVO₃, and VO₂, whose ions really pair."], "caution": "Some of these results are doubtful; see the notes after them.", "structure": {"cell": {"a": 4.03, "c": 20.74}, "sites": [["Ba", "2a", 0, 0, 0], ["Ba", "4e", 0, 0, 0.1796], ["V", "4e", 0, 0, 0.4054], ["O", "2b", 0, 0, 0.5], ["O", "4e", 0, 0, 0.3169], ["O", "8g", 0, 0.5, 0.0938]], "relaxed_in": "r²SCAN+U (U = 1 eV on V)", "starting_structure": "a calculated one from the Open Quantum Materials Database"}, "values": {"formation_energy_with_its_atom_put_in_its_element_eV": null, "element_as": null, "change_of_net_moment_muB": null}, "ground_state": {"method": "r²SCAN+U", "program": "dft", "energy_above_hull_meV_per_atom": 52, "magnetic_order": "antiferromagnetic"}, "notes_on_the_results": {"notes": ["Those differ slightly, which adds to the error of any difference between the runs, and can by itself fail a check.", "Its energy isn't settled. The crystal itself has a lower form, into which the defect lets it relax. With the atom put back, the supercell of 96 atoms relaxes to 4 meV per atom under the crystal, or 0.43 eV in all. There O has moved furthest, by 0.25 Å, and to within 0.1 Å the space group is P1. In a supercell of 96 atoms that repeats every 11.4 Å, the calculation gave 4.02 eV for the vacancy, against V's fitted energy. The vacancy is set against the supercell relaxed without it, which lies 0.43 eV under the undistorted crystal. The cell's net moment changed by 1.00 μB. A lone vacancy's energy in this crystal may be very different, so nothing here counts as a value. A learned potential (PET-OMat) gave DFT its first guess. Five further starting structures for DFT had a new bond or two between the vacancy's anions, or one anion moved into the empty site. Those gave no clearly lower form.", "The remaining notes are on the crystal's structure and ground state.", "The lowest calculated mixture of competing phases rests on the fitted energy of V, with which that metal's compounds are usually off by 0.1 eV for each of its atoms, and seldom by over 0.3. Alloys and other metal-rich compounds of V are left out in r²SCAN+U, and one of them might lower the mixture."]}, "run_times": {"this_property": ["The learned potential PET-OMat, relaxations of a supercell with a vacancy (95 atoms, 1 defect position): 2.9 min on 16 vCPUs (AMD EPYC).", "r²SCAN+U relaxation in a fixed cell, 17 runs (8 k-points, spin-polarised): from 6.2 min (95 atoms, 16 steps) to 19 min (95 atoms, 38 steps) on 16 vCPUs (AMD EPYC), summing to 3.3 h.", "r²SCAN+U single point (24 atoms, 32 k-points, spin-polarised): 29 s on 4 vCPUs (AMD EPYC).", "r²SCAN+U single point, 3 runs (spin-polarised): from 27 s (24 atoms, 192 k-points) to 8.7 min (95 atoms, 48 k-points) on 16 vCPUs (AMD EPYC), summing to 17 min.", "r²SCAN+U relaxation in a fixed cell, with its SCF unconverged, 5 runs (95 atoms, 8 k-points, spin-polarised): from 14 min to 2.2 h (24 steps) on 16 vCPUs (AMD EPYC), summing to 4.0 h.", "r²SCAN+U relaxation in a fixed cell, unfinished (95 atoms, 8 k-points, spin-polarised): 5.0 h on 32 vCPUs (AMD EPYC).", "r²SCAN+U relaxation in a fixed cell (95 atoms, 8 k-points, spin-polarised, 34 steps): 31 min on one H100 GPU.", "r²SCAN+U single point (96 atoms, 48 k-points, spin-polarised): 35 min on 32 vCPUs (AMD EPYC).", "Together these used 301 vCPU-hours and 31 min of an H100.", "Its runs, timed or not, include those on the perfect crystal, but not any shared ones behind its element's energy."]}}